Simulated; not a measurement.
{"formula": "BaLa2O4", "space_group": "Pnma", "property": "Bader charges", "method": {"name": "r²SCAN, with Bader's analysis of the density", "program": "our DFT code", "known_error": "In our tests on over 100 crystals, our DFT code's and VASP's mean charges of an element differed by 0.01 e in the median, and by about 0.3 e at most, in perchlorates, where our DFT code's match a calculation with all the electrons."}, "notes": ["A Bader charge is not an oxidation state: in a salt it's usually smaller, and in an alloy it also counts how the atoms share the space.", "Our own script averages the atoms' charges, and gives any maximum of the density on a bond between two like atoms of a non-metal or metalloid to those atoms.", "The remaining notes are on the crystal's structure and ground state.", "The gap in r²SCAN is typically 20 to 30% too narrow, by our tests."], "caution": "The crystal's structure or ground state is in some doubt; see the notes after the results.", "structure": {"cell": {"a": 10.715, "b": 3.703, "c": 12.652}, "sites": [["Ba", "4c", 0.2508, 0.25, 0.1456], ["La", "4c", 0.0733, 0.25, 0.8851], ["La", "4c", 0.0844, 0.25, 0.3886], ["O", "4c", 0.0685, 0.25, 0.5777], ["O", "4c", 0.2853, 0.25, 0.8219], ["O", "4c", 0.3726, 0.25, 0.5163], ["O", "4c", 0.4913, 0.25, 0.2837]], "relaxed_in": "r²SCAN", "starting_structure": "a calculated one from the Materials Project"}, "values": {"mean_charges_e": {"Ba": 1.52, "La": 2.07, "O": -1.42}, "mean_basin_volumes_Å3": {"Ba": 24.0, "La": 18.9, "O": 15.9}}, "ground_state": {"method": "r²SCAN", "program": "our DFT code", "energy_above_hull_meV_per_atom": 0, "magnetic_order": "none"}, "notes_on_the_results": {"notes": ["The remaining notes are on the crystal's structure and ground state.", "Learned potentials relaxed some other structures of this formula and put them higher, and DFT didn't calculate them, so one may still be lower."]}, "run_times": {"this_property": ["Our DFT code, r²SCAN single point with Bader charges (28 atoms, 84 k-points): 11 s on 16 vCPUs (AMD EPYC)."]}}